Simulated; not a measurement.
{"formula": "Bi2OS2", "space_group": "Cmc2_1", "property": "second-order optical susceptibility", "method": {"name": "r²SCAN perturbation theory to third order, for the electrons at low frequency with the ions held", "program": "The DFT code, with our own scripts for the figures over directions", "known_error": "In our tests on 17 crystals with gaps over 1.5 eV in r²SCAN, a main entry was typically 15% from the one measured with infrared light and at worst 3 times it, in NaNO₂, and small entries were far rougher."}, "notes": ["The response has local fields but no excitons, and keeps r²SCAN's own gap, which is about 1.7 eV on its k-mesh, though a mesh can miss the band edges.", "d is half of χ⁽²⁾, in Voigt's notation with x, y and z along a, b and c. Symmetry, and Kleinman's at low frequency, gives the entries that aren't listed, and all change sign in the inverted crystal.", "A powder's d is Kurtz and Perry's root mean square over orientations, which ignores phase matching. The largest d is a size, without its sign.", "If spin–orbit coupling, which this response leaves out, makes the real gap narrower than r²SCAN's is without it, the electrons' response is probably larger.", "Where a cation has a lone pair, as Pb, Bi and Sn can, r²SCAN can greatly overstate the polar distortion, as it did in PbTiO₃ and Sn₂P₂S₆.", "The tests that give the known error had no compound of Bi.", "The remaining notes are on the crystal's structure and ground state.", "Without spin–orbit coupling, the gap in r²SCAN of a compound of Pb, Bi or Po can be far wider than the real one, as it is in PbTe and Bi₂Te₃.", "With spin–orbit coupling a gap in r²SCAN is usually too narrow, so it needn't be nearer the real one than the gap without."], "caution": "The crystal's structure or ground state is in some doubt; see the notes after the results.", "structure": {"cell": {"a": 3.924, "b": 15.401, "c": 7.515}, "sites": [["Bi", "4a", 0, 0.0577, 0], ["Bi", "4a", 0, 0.3298, 0.1389], ["O", "4a", 0, 0.1005, 0.7203], ["S", "4a", 0, 0.2989, 0.5002], ["S", "4a", 0, 0.4545, 0.8685]], "relaxed_in": "r²SCAN", "starting_structure": "a calculated one from the Alexandria database"}, "values": {"powder_d_pm_per_V": 24.6, "largest_d_with_pump_and_harmonic_polarised_alike_pm_per_V": 57.0, "light_polarised_for_that_d": "along c", "d_pm_per_V": {"d33": 57.0, "d32": -18.9, "d31": -10.9}, "refractive_indices_for_light_polarised": {"along a": 3.369, "along b": 3.151, "along c": 2.925}, "miller_ratio_pm_per_V": 0.034}, "ground_state": {"method": "r²SCAN", "program": "dft", "energy_above_hull_meV_per_atom": 33, "magnetic_order": "none"}, "notes_on_the_results": {"notes": ["Miller's ratio is the powder's d over the cube of the mean linear susceptibility. The run bounds its own numerical error at 0.04 pm/V in an entry of d.", "The remaining notes are on the crystal's structure and ground state.", "The crystal lies 33 meV per atom above another structure of this formula, one from the Materials Project in space group P4/nmm."]}, "run_times": {"this_property": ["r²SCAN DFPT Raman tensors and χ⁽²⁾ with their ground state (10 atoms, 108 k-points, 405-point k-mesh for the density and further k-points of its own for the field's response): 2.0 min on 16 vCPUs (AMD EPYC)."]}}